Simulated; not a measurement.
{"formula": "Mg5In3", "space_group": "Cmmm", "property": "optical response and colour of a metal", "method": {"name": "r²SCAN", "program": "dft", "known_error": "In our tests on 21 metals, its reflectance near 633 nm missed the measured one by 4 percentage points in the median, but by 19 to 28 in copper, TiN and AuAl₂, and in an earlier test by 38 in VN."}, "notes": ["The spectrum is that of independent particles, without local fields or spin–orbit coupling. The free electrons' damping isn't calculated, but taken as 0.1 eV. The transitions between bands are smeared by 0.1 eV, and their lifetimes, which would smooth peaks and dips, are left out.", "A reflectance is a flat surface's at normal incidence, and the colour is that of its mirror reflection in daylight. They and ε are means over polarisations. The film is free-standing and has that mean ε, and the sunlight is AM1.5G. The sphere is far smaller than the wavelength, and a value for a range is a mean over photon energy.", "The lowest plasmon is taken as the first energy at which ε₁ rises through zero with an ε₂ under 2, or under 5 if that zero is sharp. The strongest peak of energy loss can lie far higher. Over 8 eV ε₁ often grazes zero, so the plasmon can be many eV wide, and another zero could have counted. Its energy hasn't been tested against measurement."], "values": {"unscreened_plasma_energy_of_free_electrons_eV": 7.51, "least_unscreened_plasma_energy_over_polarisations_eV": 7.26, "polarisation_of_plasmon_and_onset": "none, as they are those of the mean ε", "lowest_plasmon_eV": 11.45, "interband_onset_eV": null, "reflectance_percent": {"450 nm": 84, "550 nm": 85, "633 nm": 84, "650 nm": 83}, "permittivity_at_633_nm": {"ε1": -35, "ε2": 24}, "interband_ε2": {"0.5 eV": 99, "0.75 eV": 64, "1 eV": 36, "1.25 eV": 42, "1.5 eV": 45, "2 eV": 22, "3 eV": 6.2, "5 eV": 1.0}, "plasmonic_quality_−ε1/ε2_at_633_nm": 1.5, "colour_CIELAB": {"L*": 94, "a*": -1, "b*": 0, "C*": 1}, "sunlight_absorbed_by_an_opaque_piece_percent": 16, "daylight_through_a_10_nm_film_percent": 15, "width_of_hyperbolic_range_eV": 0.0, "absorption_of_a_small_sphere_in_water_um2_per_um3": {"400 to 700 nm": 5.9, "700 to 1350 nm": 2.1}, "mean_interband_ε2_from_800_to_2500_nm": 52}, "structure": {"cell": {"a": 8.743, "b": 9.122, "c": 4.517}, "sites": [["Mg", "2a", 0, 0, 0], ["Mg", "4e", 0.25, 0.25, 0], ["Mg", "4h", 0.2627, 0, 0.5], ["In", "2b", 0.5, 0, 0], ["In", "4j", 0, 0.231, 0.5]], "relaxed_in": "r²SCAN", "starting_structure": "a calculated one from the Alexandria database"}, "ground_state": {"method": "r²SCAN", "program": "dft", "energy_above_hull_meV_per_atom": 5, "magnetic_order": "none"}, "notes_on_the_results": {"notes": ["The free electrons' plasma energy is 7.51 eV (7.3 along a, 7.6 along b and 7.6 along c). With the transitions between bands, the lowest plasmon lies at 11.45 eV, where the mean ε₁ rises through zero and ε₂, with the free electrons' part, is 0.09.", "Up to 8 eV, the mean ε₂ of the transitions between bands has a local peak of 48 at 1.4 eV. It is already over 1 at 0.3 eV, the lowest energy that is looked at, so no onset is given. A clear window, in which it stays under 1 just above the plasmon, is looked for only where the plasmon lies under 5 eV.", "At 633 nm, depending on the polarisation, it reflects 80% along a, 86% along b and 85% along c, a contrast of 5 points by the unrounded values.", "The absorption of a small sphere of it in water has no strong, clear peak between 0.5 and 5 eV, but rises to 122 μm² per μm³ by 5 eV. The sphere's plasmon needs ε₁ near −3.5 and a small ε₂."]}, "run_times": {"this_property": ["r²SCAN single point with independent-particle optics (8 atoms, 350 k-points, 175-point k-mesh for the optics, 99 bands, k·p interpolation between the k-points): 1.7 min on 4 vCPUs (AMD EPYC)."]}}